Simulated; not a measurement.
{"formula": "SrS", "space_group": "Fm-3m", "property": "point defect", "of": {"defect": "O on S's site"}, "method": {"name": "HSE06 supercell at one k-point, with the atoms held where r²SCAN+rVV10 left them after a search in PBEsol, and corrected for its size", "program": "VASP 6.6.1, with our DFT code for the band gap and the permittivities, and pydefect 0.10.1 for the correction", "known_error": "This sort of defect wasn't checked systematically, but donors' levels deeper than 0.1 eV were 0.3 eV from measured ones on average, and anion vacancies' 0.5 eV; it binds localised holes less deeply than our study in r²SCAN, by up to 2 eV in the widest gaps."}, "notes": ["Charges from +2 to −2 were calculated, in a supercell of 54 atoms whose images lie 12.8 Å apart. There, at one mean-value k-point, away from Γ, VASP relaxed 18 defect structures with PBEsol, and then, with r²SCAN+rVV10, the best at each charge that the defect held. A relaxation stops, often at its first step in the second functional, once it is predicted to gain under 4 meV more in the first or 8 meV in the second, and that gain is counted. One that runs out of steps may have up to 50 meV left. The size correction (after Kumagai and Oba) uses a static permittivity of 10.2.", "The remaining notes are on the crystal's structure and ground state.", "The gap in r²SCAN+rVV10 is typically 20 to 30% too narrow, by our tests."], "caution": "Some of these results are doubtful; see the notes after them.", "structure": {"cell": {"a": 6.016}, "sites": [["Sr", "4a", 0, 0, 0], ["S", "4b", 0.5, 0.5, 0.5]], "relaxed_in": "r²SCAN+rVV10", "starting_structure": "a measured one from the Crystallography Open Database"}, "values": {"host_band_gap_eV": 3.45, "stable_charges": [2, 0], "transition_levels": [{"charges": "+2/0", "above_valence_band_eV": 0.24, "below_conduction_band_eV": 3.21}]}, "ground_state": {"method": "r²SCAN+rVV10", "program": "our DFT code", "energy_above_hull_meV_per_atom": 0, "magnetic_order": "none"}, "notes_on_the_results": {"notes": ["VASP then ran HSE06 on three of the defect's structures and on the perfect cell, with the atoms held. Those are the states that were stable in r²SCAN or might become so, and the hybrid hasn't tested any other charge. The valence-band top is the perfect cell's highest level, moved by r²SCAN's step from its k-point to the true top, and the gap of 3.4 eV is HSE06's by our DFT code.", "As the Fermi level rises through the gap, the defect's charge goes from +2 to 0. (+2/0) lies 0.24 eV above the valence-band top and 3.21 eV below the conduction-band bottom. It takes more than one electron at once (negative U), and there the charge +1 lies 0.47 eV higher. No negative state was found to be stable in the gap.", "Counting from the valence-band top, the study from r²SCAN+rVV10's energies, in the same gap, has (+1/0) at 0.19 eV. That study's energy at a charge of +1 isn't plain r²SCAN's, whose self-interaction tends to spread a carrier. The trapped hole's energy is taken from its orbital, as calculated in the same structure without that carrier.", "At a charge of 0, it has 6 Sr at 2.59 to 3.15 Å, where S had 6 Sr at 3.01 Å, and lies 0.3 Å off the site. At a charge of +2, it has 1 S at 1.70 Å and 2 Sr at 2.37 Å, where S had 6 Sr at 3.01 Å (of which 4 Sr are now 3.96 to 5.26 Å away), and lies 2.5 Å off the site.", "That near the valence-band top, and at so high a charge, (+2/0) may not lie in the gap at all, given the error of the correction for the cell's size.", "At a charge of +2 it has moved so far that it is really an interstitial beside a vacancy. An electron that might trap itself beside it wasn't sought. Only the nearest neighbours are listed, so longer bonds may be left out.", "HSE06 often makes so wide a gap too narrow, by a few tenths of an eV or, in the widest, by over 2 eV, so levels may lie further from one edge or both than is given, and one just inside the true gap may be missed."]}, "run_times": {"this_property": ["Our DFT code, r²SCAN single point, 2 runs (2 atoms): 4 s (9×9×9 k-mesh) and 6 s (6×6×6 k-mesh) on 4 vCPUs (AMD EPYC).", "Our DFT code, r²SCAN single point with band energies, 3 runs (2 atoms): from 4 s (6×6×6 k-mesh, bands at 46 k-points) to 4 s (7×7×7 k-mesh, bands at 4 k-points) on 4 vCPUs (AMD EPYC), summing to 12 s.", "Our DFT code, HSE06 single point (2 atoms, 6×6×6 k-mesh): 4 s on 16 vCPUs (AMD EPYC).", "Our DFT code, r²SCAN DFPT Γ-point phonons, permittivity and Born charges with their ground state (2 atoms, 6×6×6 k-mesh, further k-points of its own for the field's response): 7 s on 4 vCPUs (AMD EPYC).", "pydefect, finite-size charge corrections, 25 runs: 2 to 4 s each on 4 vCPUs, summing to 65 s.", "Its runs, timed or not, include those on the perfect crystal, and the semilocal search for the defect's structures."]}}